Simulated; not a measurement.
{"formula": "BaLa2TiN4", "space_group": "Cmcm", "property": "refractive index and optical absorption", "method": {"name": "r²SCAN by independent particles, moved to HSE06's gap, without excitons, local fields, phonons or spin–orbit coupling", "program": "dft", "known_error": "In our tests on 54 crystals with direct gaps over 1.2 eV, it missed the refractive index measured below the gap by 3% on average, while Abbe numbers were about a quarter too high, and absorption near the edge was often only half the measured."}, "notes": ["r²SCAN misplaces the f levels of La, so the transitions from or to them are unreliable.", "The onsets share the error of HSE06's gap. In our tests on 150 semiconductors to which it gave 1 to 4 eV, HSE06 missed the measured gap by 0.3 eV on average, and was up to about 1 eV too narrow in ionic ones.", "Coordinates of k are in the reciprocal axes of the conventional cell.", "The remaining notes are on the crystal's structure and ground state.", "The gap in r²SCAN is typically 20 to 30% too narrow, by our tests."], "caution": "Some of these results are doubtful; see the notes after them.", "values": {"refractive_index_at_long_wavelengths": 2.61, "electronic_permittivity": 6.79, "refractive_index_at_589_nm": 2.91, "refractive_index_at_589_nm_by_polarisation": {"along a": 2.89, "along b": 2.89, "along c": 2.95}, "birefringence_at_long_wavelengths": 0.069, "birefringence_at_589_nm": 0.065, "abbe_number": null, "onset_of_direct_absorption_at_1_per_μm_eV": 2.17, "onset_above_band_gap_eV": 0.15, "onset_of_direct_absorption_at_10_per_μm_eV": 2.96, "direct_absorption_at_589_nm_per_μm": 0.44, "efficiency_of_an_ideal_solar_cell_0.5_μm_thick_by_direct_absorption_percent": 17.9}, "structure": {"cell": {"a": 3.668, "b": 12.77, "c": 12.498}, "sites": [["Ba", "4c", 0, 0.1021, 0.25], ["La", "8f", 0, 0.3705, 0.0391], ["Ti", "4c", 0, 0.8266, 0.25], ["N", "4a", 0, 0, 0], ["N", "4c", 0, 0.3981, 0.25], ["N", "8f", 0, 0.2582, 0.6278]], "relaxed_in": "r²SCAN", "starting_structure": "a calculated one from the Alexandria database"}, "ground_state": {"method": "r²SCAN", "program": "dft", "energy_above_hull_meV_per_atom": 35, "magnetic_order": "none"}, "notes_on_the_results": {"notes": ["Every transition is moved up by 0.61 eV, which makes the least direct gap 2.06 eV, as in HSE06. The band gap in HSE06 is 2.02 eV, and without phonons nothing is absorbed between the two.", "The transition across r²SCAN's least direct gap, at the zone-boundary point k = (0.5, 0.5, 0), is weak: its Kane energy 2|p|²/m is 0.16 eV, as a mean over polarisations (0.08 along a, 0.41 along b and 0.00 along c). The first transition at that point whose mean Kane energy is 1 eV or more lies 0.94 eV higher.", "Some polarisation reaches 1 per μm at 2.11 eV, and at 2.22 eV all of them do, a spread of 0.11 eV. By axis, it is first reached at 2.17 eV along a, 2.11 eV along b and 2.22 eV along c.", "Up to 9 eV, the mean ε₂, smoothed, has peaks of 6.9 at 5.0 eV and 6.9 at 7.7 eV.", "Light of 589 nm lies above the direct gap, so the index there is the real part of a complex one, which we haven't tested and which can change fast with the wavelength. The mean index rises by 0.2290 from 656 to 486 nm, for an Abbe number of 8.4, which doesn't count, since the crystal absorbs at or near those wavelengths.", "Sunlight (AM1.5G) offers 14.1 mA/cm² above the band gap of 2.02 eV, of which a film 500 nm thick on a mirror, with no reflection at its front, absorbs 11.3. With only the radiative loss of a perfect absorber with that gap, a film's efficiency would be 17.9%.", "Spin–orbit coupling, which is left out, narrows the band gap by 0.07 eV, and may move the onsets by as much."]}, "run_times": {"this_property": ["HSE06 single point (16 atoms, 96 k-points): 37 s on 16 vCPUs (AMD EPYC).", "r²SCAN single point with independent-particle optics, 2 runs (16 atoms, 80 k-points): 22 s (1 k-point for the optics, 91 empty bands) and 6.0 min (126 empty bands) on 4 vCPUs (AMD EPYC).", "Together these used 36 vCPU-minutes."]}}